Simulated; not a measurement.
{"title": "On bare CuO(111), Hacac hands one acac to one Cu atom, while the rest of it bonds to an O atom", "sort": "barrier of a ligand's transfer to an oxide", "process": "A model of a step in thermal atomic layer etching. Materials and reagents are varied systematically, so this pair needn't be a known or workable etch.", "equation": "O* + Hacac → O–H* + acac*", "notation": "A star marks what is bound to the surface. Each gas is the one written molecule, though some would condense or form dimers, as those of Al and Ga do strongly. acac is acetylacetonate.", "surface": "bare CuO(111). The reacting atom is one of the top Cu atoms, chosen for its low coordination. It starts with 3 O as neighbours. Only paths that hand the ligand to that atom were searched.", "series": [{"series": "On oxides, Hacac hands one acac to a metal atom, while the rest of it bonds to an O atom", "what_changes": "the surface", "here": "bare CuO(111)"}, {"series": "On bare CuO(111), HL hands one L to one Cu atom, while the rest of it bonds to an O atom", "what_changes": "the ligand L", "here": "acac"}], "method": {"slab": "The slab was cut from the crystal, at r²SCAN+rVV10's lattice, as a stoichiometric and nonpolar one whose ending the learned potential PET-MAD chose. Both its sides were relaxed in r²SCAN+rVV10 before its lowest atoms were held. Its ions start in high spin, in an antiferromagnetic order. The searches for lower electronic states keep that order, and no Hubbard U is used. For this record DFT relaxed all but the 32 held atoms of the slab's 128 (Cu₆₄O₆₄), in a periodic cell of 11.49 by 12.90 Å at 111° (1.39 nm²) that is 27.5 Å high.", "dft": "Plane-wave PAW DFT, with a cutoff of 540 eV (around which the plane waves fade out), a 2×2 mesh of k-points shifted from Γ by 0.5 and 0.5 of a step, Gaussian smearing of 0.02 eV and a dipole correction. Each gas is one molecule in a box, at the same cutoff. Structures were converged on r²SCAN+rVV10's own forces, to 0.03 eV/Å unless a doubt says otherwise, by our optimiser, in which a learned potential only chooses the next point. Each energy is then a single point with a search for lower electronic states, magnetic ones included. The values in HSE06-D3(BJ), rev-vdW-DF2 and RPBE are such single points on r²SCAN+rVV10's structures, and not those methods' own minima or saddles. RPBE has no dispersion term, so can put a state that dispersion binds, as it does a large adsorbed molecule, far too high.", "search": "Paths were searched with the potential PET-MAD (PET-MAD-S 1.6, learned from r²SCAN without spin), with D3(BJ) added. From 16 choices of reacting atoms it relaxed 224 poses with the bonds half made, tried to climb from 34 of them to saddles, and drove the bonds from 20 other starts, and found 28 paths, repeats included. The choices were of these sorts: H goes to a bridging O of the same Cu atom; H goes to a bridging O that isn't bonded to that Cu atom. 2 of the lowest paths were then tried in DFT. The record gives one that runs downhill from the gas if there is one, and otherwise the lowest, preferring those without side reactions. A lower path, or another reaction altogether, may exist. Any barrier between the gas and the path's start wasn't searched for in DFT."}, "known_errors": ["This sort of step hasn't been checked against measurements on surfaces.", "A search with twice the effort and another seed led DFT to a highest saddle or a product over 0.1 eV lower in 8 of 28 repeated cases (by up to 1.19 eV), and to another sort of outcome in 3. On bare oxides alone, it found a lower one in 4 of 7. A finer k-mesh changed 14 cases' energies by 0.003 eV on average (0.4% of their mean size), and by at most 0.01.", "Molecules and crystals passed our check of the changes between like cases, against measured or tabulated enthalpies, which include the vibrations that these energies lack. r²SCAN+rVV10's mean errors, with their shares of the enthalpies' mean size, were 0.17 eV (5%) for 19 sublimations of halides, 0.10 eV (9%) for 13 gaseous dimers and adducts, 0.31 eV (33%) for 9 gas reactions that each exchange two to four F for Cl (half of it from InF₃ alone) and 0.33 eV (35%) for 4 reactions that form gaseous acetylacetonates. In the first two groups its values mostly lie above the enthalpies. On r²SCAN+rVV10's structures the four shares were 4, 8, 50 and 52% in HSE06-D3(BJ); 11, 10, 39 and 46% in rev-vdW-DF2; 43, 42, 41 and 53% in RPBE; 4, 5, 35 and 24% in ωB97M-V.", "Energies are electronic ones, extrapolated to no smearing, with no zero-point, thermal or entropy terms and no spin–orbit coupling. They hold for this slab and coverage, and the slab's size wasn't varied for this case."], "doubts": ["r²SCAN+rVV10 makes CuO's cell 10% shorter along a and 14% longer along b than measured (Crystallography Open Database, 7212242), and the slab has that lattice."], "reacting_bonds": {"site_and_mechanism": "H goes to a bridging O of the same Cu atom", "bonds_to_form": ["O130–Cu60", "H129–O120"], "bonds_to_break": ["H129–O136"], "bonds_free_to_break_or_stay": ["O120–Cu60"]}, "outcome": "No barrier was found along this path. DFT followed it downhill to the reacted state. It starts 0.44 eV below the reactants apart, with the gas's nearest atom 3.2 Å from one of the surface's. The gas can also stay whole, as the adsorbed complex, and the barrier from that is unknown.", "values": [{"quantity": "barrier from the path's start to its end", "definition": "No saddle was found, in r²SCAN+rVV10. The other methods didn't test that.", "eV": {"r²SCAN+rVV10": 0.0}}, {"quantity": "adsorption energy", "definition": "The energy of the adsorbed complex less that of the reactants apart. It's negative where the gas binds, before it reacts. Only places near the reacting sites were searched.", "eV": {"r²SCAN+rVV10": -1.34, "HSE06-D3(BJ)": -1.17, "rev-vdW-DF2": -0.82, "RPBE": 0.6}, "agreement": "The slab's 3 methods with dispersion agree on the sign, and span 0.52 eV, or 39% of r²SCAN+rVV10's value. RPBE, without dispersion, has the opposite sign to r²SCAN+rVV10."}, {"quantity": "reaction energy", "definition": "The energy of the path's end less that of the reactants apart. It's negative where the step releases energy. The product is the minimum in which this path ends, and may not be the lowest.", "eV": {"r²SCAN+rVV10": -1.82, "HSE06-D3(BJ)": -1.81, "rev-vdW-DF2": -1.22, "RPBE": 0.1}, "agreement": "The slab's 3 methods with dispersion agree on the sign, and span 0.60 eV, or 33% of r²SCAN+rVV10's value. RPBE, without dispersion, has the opposite sign to r²SCAN+rVV10."}, {"quantity": "reaction energy once the surface has settled", "definition": "The same equation's energy, with the surface after in the lowest form that a separate search found for the ligand on that atom. It was relaxed by DFT, at a cutoff of 570 eV throughout, and no path to it was calculated. This record's doubts don't cover that form. The surface's own O may have changed sites or bonds in it.", "eV": {"r²SCAN+rVV10": -2.32, "HSE06-D3(BJ)": -2.34}, "agreement": "The slab's 2 methods with dispersion agree on the sign, and span 0.02 eV, or 1% of r²SCAN+rVV10's value."}], "notes": ["rev-vdW-DF2's values are less sure, since the program warned of the surface before the step, the path's end and the adsorbed complex (changed order, unconfirmed state).", "In rev-vdW-DF2 the atoms' moments differ much from r²SCAN+rVV10's in the surface before the step, the path's end and the adsorbed complex.", "RPBE's values are less sure, since the program warned of the surface before the step, the path's end and the adsorbed complex (changed order, lower energy magnetic state, unconfirmed state, unfinished search).", "In RPBE the atoms' moments differ much from r²SCAN+rVV10's in the surface before the step, the path's end and the adsorbed complex."], "states": {"about": "All of these are r²SCAN+rVV10's, unless a key names another method. An atom's number is its place in the cell, and a bonded neighbour is any atom within about 1.3 times the sum of the covalent radii, which at a saddle can be a mere contact. Energies count from the surface before the step, with any arriving gas far away. Stiff vibrations are the harmonic ones above 1300 cm⁻¹, of the atoms around the reacting bonds alone. Atoms' moments are Hirshfeld's. A slab's gap and edges are those of the whole thin slab at its k-points, surface states and underside included, so they aren't the material's own. Those points omit Γ, so they can overstate even the slab's gap, and serve only to compare states. Where a molecule has no bound empty level, its LUMO is a state of its box. The dipole is the whole cell's, and is positive where its positive end is on top.", "in_order": [{"state": "the surface before the step", "is": "a minimum", "lengths_Å": {"O120–Cu60": 1.81}, "bonded_neighbours_Å": {"Cu60": "O120 1.81, O112 1.90, O100 1.93", "O120": "Cu60 1.81, Cu47 1.90, Cu61 1.91"}, "bader_charges_e": {"Cu60": 0.99, "O120": -1.08}, "moments_muB": {"cell": 0.0, "Cu60": 0.51}, "gap_eV": {"r²SCAN+rVV10": 0.4, "HSE06-D3(BJ)": 2.13}, "band_edges_from_the_vacuum_eV": {"r²SCAN+rVV10": {"highest_filled": -5.4, "lowest_empty": -5.01}, "HSE06-D3(BJ)": {"highest_filled": -6.23, "lowest_empty": -4.11}}, "dipole_e_Å": 0.01}, {"state": "the arriving gas", "is": "a molecule of C₅H₈O₂", "lengths_Å": {"H129–O136": 1.03}, "stiff_vibrations_per_cm": [1336, 1555, 1634, 2607], "bonded_neighbours_Å": {"H129": "O136 1.03", "O130": "C131 1.25", "O136": "H129 1.03, C134 1.31"}, "bader_charges_e": {"H129": 0.64, "O130": -1.2, "O136": -1.2}, "homo_lumo_gap_eV": {"r²SCAN+rVV10": 4.08, "HSE06-D3(BJ)": 4.96}}, {"state": "the adsorbed complex", "is": "a minimum off the path, the lowest that was found with the gas whole, which may lie at another site", "energy_eV": -1.34, "lengths_Å": {"H129–O136": 1.02, "O130–Cu60": 2.08, "O136–Cu45": 2.26}, "stiff_vibrations_per_cm": [1477, 1525, 2808], "bonded_neighbours_Å": {"Cu45": "O113 1.84, O90 1.93, O101 1.93", "Cu60": "O120 1.87, O100 1.93, O112 1.94, O130 2.08, Cu62 2.82", "H129": "O136 1.02", "O130": "C131 1.27, Cu60 2.08", "O136": "H129 1.02, C134 1.33"}, "bader_charges_e": {"Cu45": 1.07, "Cu60": 1.1, "H129": 0.65, "O130": -1.21, "O136": -1.19, "sum over the atoms from the gas": 0.06}, "moments_muB": {"cell": 0.0, "Cu60": 0.53}, "gap_eV": {"r²SCAN+rVV10": 0.36, "HSE06-D3(BJ)": 1.99}, "dipole_e_Å": 0.76}, {"state": "the path's start", "is": "no minimum, but the point from which DFT's free relaxation began, as the potential's search placed it", "energy_eV": -0.44, "lengths_Å": {"O130–Cu60": 3.52, "H129–O120": 3.23, "H129–O136": 1.02, "O120–Cu60": 1.81}}, {"state": "the path's end", "is": "a minimum", "energy_eV": -1.82, "lengths_Å": {"O130–Cu60": 1.96, "H129–O120": 1.0, "H129–O136": 1.67, "O120–Cu60": 1.96}, "stiff_vibrations_per_cm": [1487, 1632, 3119], "bonded_neighbours_Å": {"Cu60": "O112 1.93, O100 1.93, O120 1.96, O130 1.96, Cu62 2.79", "O120": "H129 1.00, Cu60 1.96, Cu61 1.99, Cu47 2.01", "H129": "O120 1.00", "O130": "C131 1.26, Cu60 1.96", "O136": "C134 1.23"}, "bader_charges_e": {"Cu60": 1.11, "O120": -1.19, "H129": 0.64, "O130": -1.19, "O136": -1.23, "sum over the atoms from the gas": 0.14}, "moments_muB": {"cell": 0.0, "Cu60": 0.56}, "gap_eV": {"r²SCAN+rVV10": 0.34, "HSE06-D3(BJ)": 1.87}, "dipole_e_Å": 0.34, "other_bonds_since_the_reactants": "Cu62–C133 formed"}]}, "structures": {"about": "Positions in Å of the reacting groups and the atoms that hold them, with the vacuum along +z. The minima and saddles are r²SCAN+rVV10's. The slab is periodic in its plane, so two bonded atoms may be printed a cell apart.", "the path's start": "Cu47 0.32 6.71 13.73; Cu60 -0.84 9.63 13.64; Cu61 -2.52 6.71 13.72; Cu62 2.05 9.60 13.60; O100 -0.87 9.41 11.72; O112 -0.53 11.47 13.29; O120 -1.09 7.91 14.14; H129 -0.87 8.61 17.28; O130 -1.36 10.07 17.10; C131 -0.35 10.69 17.52; C132 -0.41 12.19 17.66; C133 0.84 10.01 17.91; C134 0.88 8.64 17.90; C135 2.08 7.84 18.27; O136 -0.16 7.92 17.53; H137 0.50 12.66 17.27; H138 -0.48 12.44 18.72; H139 -1.29 12.59 17.15; H140 1.70 10.57 18.25; H141 1.77 6.92 18.78; H142 2.76 8.41 18.91; H143 2.62 7.56 17.36", "the path's end": "Cu47 0.38 6.60 13.65; Cu60 -0.78 9.78 13.70; Cu61 -2.51 6.67 13.75; Cu62 2.01 9.65 13.76; O100 -0.85 9.40 11.82; O112 -0.48 11.60 13.14; O120 -1.03 7.91 14.23; H129 -0.77 7.97 15.19; O130 -0.69 10.48 15.54; C131 0.45 10.80 15.96; C132 0.60 12.10 16.69; C133 1.60 9.94 15.83; C134 1.43 8.55 16.33; C135 2.68 7.90 16.85; O136 0.35 7.98 16.43; H137 1.55 12.58 16.44; H138 0.61 11.89 17.76; H139 -0.23 12.77 16.46; H140 2.52 10.39 16.19; H141 2.54 6.82 16.88; H142 2.84 8.25 17.88; H143 3.55 8.15 16.25"}, "run_times": ["search for a molecule's low forms with the learned potential OrbMol-v2 (15 atoms): 105 s on 8 vCPUs (AMD EPYC).", "search for the step's paths with the learned potential PET-MAD and D3(BJ) (143 atoms): 7,104 s on 16 vCPUs (AMD EPYC).", "r²SCAN+rVV10 relaxation, with the learned potential PET-MAD choosing the steps, 10 runs (128 to 143 atoms): 198 to 891 s each on 32 vCPUs (AMD EPYC, AMD EPYC 9755, Intel Xeon).", "r²SCAN+rVV10 single point, with a search for lower electronic states, 12 runs (128 to 143 atoms): 322 to 1,195 s each on 32 vCPUs (AMD EPYC, AMD EPYC 9755, Intel Xeon, Intel Xeon 6975P-C).", "r²SCAN+rVV10 relaxation of a molecule in the DFT code, with the learned potential PET-MAD choosing the steps (15 atoms): 26 s on 8 vCPUs (AMD EPYC).", "r²SCAN+rVV10 single point of a molecule in the DFT code, with a search for lower electronic states, 2 runs (15 atoms): 35 to 48 s each on 8 vCPUs (AMD EPYC).", "r²SCAN+rVV10 search for saddles and their ends in the DFT code, with the learned potential PET-MAD choosing the steps (143 atoms): 30,048 s on 32 vCPUs (Intel Xeon 6975P-C).", "rev-vdW-DF2 single point of a molecule in the DFT code, with a search for lower electronic states, 2 runs (15 atoms): 24 to 30 s each on 8 vCPUs (AMD EPYC).", "RPBE single point of a molecule in the DFT code, with a search for lower electronic states, 2 runs (15 atoms): 13 to 18 s each on 8 vCPUs (AMD EPYC).", "HSE06-D3(BJ) single point of a molecule in the DFT code, with a search for lower electronic states (15 atoms): 35 s on 8 vCPUs (AMD EPYC).", "rev-vdW-DF2 single point, with a search for lower electronic states, 3 runs (128 to 143 atoms): 1,757 to 4,275 s each on 32 vCPUs (AMD EPYC, Intel Xeon 6975P-C).", "RPBE single point, with a search for lower electronic states, 3 runs (128 to 143 atoms): 2,203 to 3,453 s each on 32 vCPUs (AMD EPYC, AMD EPYC 9755).", "HSE06-D3(BJ) single point, with a search for lower electronic states, 2 runs (128 atoms): 44 to 51 s each on one H100.", "rev-vdW-DF2 single points on 2 structures in the DFT code, with a search for lower electronic states (143 atoms): 6,793 s on 32 vCPUs (AMD EPYC 9755).", "RPBE single points on 2 structures in the DFT code, with a search for lower electronic states (143 atoms): 9,936 s on 32 vCPUs (AMD EPYC 9755).", "HSE06-D3(BJ) single points on 2 structures in the DFT code, with a search for lower electronic states (143 atoms): 112 s on one H100.", "r²SCAN+rVV10 force constants by finite differences in the DFT code, 3 runs (128 to 143 atoms): 3,456 to 7,954 s each on 32 vCPUs (AMD EPYC 9755, Intel Xeon 6975P-C).", "r²SCAN+rVV10 force constants by finite differences in the DFT code (15 atoms): 125 s on 8 vCPUs (AMD EPYC).", "search for low forms with the learned potential PET-MAD and D3(BJ), 4 runs (129 to 143 atoms): 1,378 to 4,070 s each on 16 vCPUs (AMD EPYC, Intel Xeon).", "search for low forms with the learned potential PET-MAD and D3(BJ) (128 atoms): 2,122 s on 32 vCPUs (AMD EPYC).", "anneals by molecular dynamics, and relaxations with a learned potential, and not DFT (143 atoms): 115 s on one shared H100.", "HSE06-D3(BJ) single point, with a search for lower electronic states (143 atoms): 46 s on one H200.", "r²SCAN+rVV10 relaxation of a molecule in the DFT code, with the learned potential OrbMol-v2 choosing the steps (15 atoms): 28 s on 16 vCPUs (AMD EPYC).", "HSE06-D3(BJ) single point of a molecule in the DFT code, with a search for lower electronic states (15 atoms): 13 s on one H200.", "ωB97M-V single point of a molecule in the DFT code, with a search for lower electronic states (15 atoms): 21 s on one H200."]}